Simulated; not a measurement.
{"formula": "Pd5TlP", "space_group": "P4/mmm", "property": "relaxed structure and formation energy", "method": {"name": "r²SCAN", "program": "dft", "known_error": "On alloys and other crystals with few anions or none in our tests, it missed measured formation enthalpies by 0.05 eV per atom and volumes by 1.5% on average. Its competing phases and elements may have used one too. Put on one zero, their energies agreed within 0.13 meV per atom in nine of ten, but about one magnetic run in fifty ended in another state."}, "notes": ["A learned potential took the relaxation's first steps, and DFT finished it. No distortion of lower symmetry was looked for, except any that an order of spins or orbitals brings, so the crystal may be unstable against one.", "The values with spin–orbit coupling rest on a further run, with no atom moved. All the others leave it out.", "The hull is built from a list of measured and predicted phases of these elements, in the same method. Most of those were relaxed by a learned potential and then loosely by DFT, which in a few left the potential's cell as it was.", "In our tests the cohesive energies of 22 transition metals missed by 0.4 eV per atom on average, and a compound carries its elements' errors in proportion.", "Without spin–orbit coupling, which lowers free atoms of Tl, Pb, Bi and Po, the cohesive energy is too high.", "The states at the Fermi level are averaged over about 0.1 eV.", "A label such as Pd1 counts that element's sites, in the structure's order.", "Our list of phases has no other structure of this formula, so none was compared."], "structure": {"cell": {"a": 3.964, "c": 7.068}, "sites": [["Pd", "1a", 0, 0, 0], ["Pd", "4i", 0, 0.5, 0.3034], ["Tl", "1c", 0.5, 0.5, 0], ["P", "1b", 0, 0, 0.5]], "relaxed_in": "r²SCAN", "before_relaxation": {"source": "a calculated one from the Materials Project", "space_group": "P4/mmm", "cell": {"a": 3.971, "c": 7.065}, "sites": [["Pd", "1a", 0, 0, 0], ["Pd", "4i", 0, 0.5, 0.3031], ["Tl", "1c", 0.5, 0.5, 0], ["P", "1b", 0, 0, 0.5]]}}, "values": {"formation_energy_eV_per_atom": -0.452, "energy_above_hull_meV_per_atom": 0, "cohesive_energy_eV_per_atom": 4.16, "band_gap_eV": 0.0, "states_at_fermi_level_per_eV_per_atom": 0.15, "unenhanced_sommerfeld_coefficient_mJ_per_K2_per_mol_of_atoms": 0.34, "density_g_per_cm3": 11.48, "volume_Å3_per_atom": 15.86, "magnetic_order": "none", "formation_energy_with_spin_orbit_eV_per_atom": -0.451, "band_gap_with_spin_orbit_eV": 0.0, "states_at_fermi_level_with_spin_orbit_per_eV_per_atom": 0.15, "dimensions_of_bonding": 3, "is_polar": false, "nearest_neighbours_Å": {"Pd–P": 2.42, "Pd–Tl": 2.8}, "neighbours": {"Pd1": "4 Tl at 2.80 Å and 8 Pd at 2.92 Å [cuboctahedron]", "Pd2": "2 P at 2.42 Å (110° apart), 7 Pd (1 at 2.78, 4 at 2.80 and 2 at 2.92 Å) and 2 Tl at 2.92 Å", "Tl": "12 Pd (4 at 2.80 and 8 at 2.92 Å) [cuboctahedron]", "P": "8 Pd at 2.42 Å [PPd₈ cube]"}, "shortest_distances_of_other_pairs_Å": {"Tl–Tl": 3.96}, "lowest_mixture_of_other_formulas": [{"formula": "Pd21Tl2P6", "space_group": "Fm-3m", "share_of_atoms": 0.691, "formation_energy_eV_per_atom": -0.482, "structure_is_from": "Alexandria"}, {"formula": "Pd3Tl", "space_group": "I4/mmm", "share_of_atoms": 0.191, "formation_energy_eV_per_atom": -0.248, "structure_is_from": "the Materials Project"}, {"formula": "Pd3Tl2", "space_group": "P6_3/mmc", "share_of_atoms": 0.119, "formation_energy_eV_per_atom": -0.272, "structure_is_by_analogy": true}], "energy_above_that_mixture_meV_per_atom": -39}, "notes_on_the_results": {"notes": ["The formation energy is relative to fcc Pd (ferromagnetic in r²SCAN, unlike the real metal; the moments lower it by about 10 meV per atom), hcp Tl and black P (measured enthalpies start from red P or else from white P, which lies higher).", "The relaxed crystal is itself among the listed phases, one from the Materials Project, and the Materials Project or the COD lists a sample in its space group.", "No lower state came from starting with parallel spins.", "Its electrons could fill whole bands, but these overlap the next by at least 1.98 eV."]}, "run_times": {"relaxation_and_ground_state": ["r²SCAN single point, 5 runs (7 atoms): from 5 s (294 k-points, light settings) to 14 s (294 k-points, spin-polarised, light settings) on 4 vCPUs, summing to 48 s.", "r²SCAN relaxation (7 atoms, 384 k-points, 5 steps): 19 s on 4 vCPUs (Intel Xeon).", "r²SCAN relaxation (7 atoms, 810 k-points, 4 steps): 9 s on 16 vCPUs (AMD EPYC).", "r²SCAN single point with band energies (7 atoms, 384 k-points, bands at 205 k-points): 12 s on 4 vCPUs (AMD EPYC).", "r²SCAN single point with density of states (7 atoms, 216 k-points, 1,728-point k-mesh for the density of states): 23 s on 4 vCPUs (Intel Xeon).", "r²SCAN+SOC single point with density of states (7 atoms, 216 k-points, 1,728-point k-mesh for the density of states): 13 s on 16 vCPUs (AMD EPYC).", "Together these used 13 vCPU-minutes."]}}